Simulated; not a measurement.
{"series": "Ir(hfac)(CO)2* (hfac is hexafluoroacetylacetonate, C5HO2F6), on the clean faces of conductors", "what_changes": "the face", "about": "These values are gathered from the members' own records, and the series may have further members that aren't given here. A pair of members is compared in the methods that have both. The methods disagree on it if two put it in opposite orders, each by more than any stated margin, and it's otherwise too close to tell if one is within that margin. Signs are counted likewise. A percentage is null where the mean size is within the margin. Agreement between methods doesn't show that they're right.", "quantities": [{"quantity": "the energy of Ir(hfac)(CO)2(g) → Ir(hfac)(CO)2*, in eV", "methods_and_checks": ["Plane-wave PAW DFT. rev-vdW-DF2 made the structures and vibrations, from starts that learned potentials proposed, and r²SCAN+rVV10, optB88-vdW and RPBE are single points on those structures. optB88-vdW is close kin to rev-vdW-DF2, so their agreement shows little, and RPBE has no dispersion, so it binds large fragments too weakly. A star marks what is adsorbed. Each fragment is alone in its cell on a clean face, where a film that grows is crowded and rough. Energies are electronic, with no zero-point energy unless they say so. Against 9 binding energies of H, O and small molecules on Ru, Rh and Ir, derived from measurements, the mean absolute error was 0.33 eV (29% of the mean size) in rev-vdW-DF2, 0.49 (43%) in r²SCAN+rVV10, 0.33 (29%) in optB88-vdW and 0.29 (25%) in RPBE. In rev-vdW-DF2, all of them were too strong. RPBE's error is mostly that of NH₃ and two alkanes, which it binds too weakly or not at all. In rev-vdW-DF2, 7 differences between them of over 0.2 eV (0.61 on average) were 25% off, and 100% had the right sign. So rev-vdW-DF2 missed our pass mark (0.2 eV and 25%, with differences under 50% off and 85% right in sign). Trends between faces are barely tested. No measured case had a halogen, a precursor or a large ligand, or was on Mo or a compound. In all 26 whole reactions that were checked against tabulated enthalpies (of metal halides, carbonyls and RuO₄), all four methods put the way from the gaseous precursor to the film too far uphill, by a mean 1.6 to 1.9 eV a molecule (47% to 57% of the mean size). Their spread doesn't show this error, and how it's shared among the steps is unknown."], "members": [{"member": "Ir(100)", "rev-vdW-DF2": -3.51, "r²SCAN+rVV10": -4.24, "optB88-vdW": -3.48, "RPBE": -0.96}, {"member": "Ir(111)", "rev-vdW-DF2": -2.85, "r²SCAN+rVV10": -3.62, "optB88-vdW": -2.84, "RPBE": -0.07}, {"member": "Ir(211)", "note": "In DFT 1 of its 4 starts didn't stay whole, and the lowest of those became Ir(hfac)(CO)* + CO*, so this minimum may be a high and short-lived one, whose energy is no guide to how strongly the face binds it.", "rev-vdW-DF2": -4.2, "r²SCAN+rVV10": -5.01, "optB88-vdW": -4.12, "RPBE": -1.64}], "agreement": {"margin": 0.05, "all methods but RPBE": {"on_each_member's_sign": {"agree": 3, "disagree": 0}, "on_each_pair's_order": {"agree": 3, "disagree": 0}}, "all methods": {"on_each_member's_sign": {"agree": 3, "disagree": 0}, "on_each_pair's_order": {"agree": 3, "disagree": 0}}, "r²SCAN+rVV10 against rev-vdW-DF2": {"on_each_member's_sign": {"agree": 3, "disagree": 0}, "on_each_pair's_order": {"agree": 3, "disagree": 0}, "mean_difference": -0.77, "mean_absolute_difference_as_percent_of_the_mean_size": 21.9, "mean_absolute_difference_in_changes_between_members_as_percent_of_their_mean_size": 5.9}, "optB88-vdW against rev-vdW-DF2": {"on_each_member's_sign": {"agree": 3, "disagree": 0}, "on_each_pair's_order": {"agree": 3, "disagree": 0}, "mean_difference": 0.04, "mean_absolute_difference_as_percent_of_the_mean_size": 1.1, "mean_absolute_difference_in_changes_between_members_as_percent_of_their_mean_size": 5.2}, "RPBE against rev-vdW-DF2": {"on_each_member's_sign": {"agree": 3, "disagree": 0}, "on_each_pair's_order": {"agree": 3, "disagree": 0}, "mean_difference": 2.63, "mean_absolute_difference_as_percent_of_the_mean_size": 74.7, "mean_absolute_difference_in_changes_between_members_as_percent_of_their_mean_size": 17.0}}}]}